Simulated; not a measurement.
{"material": "Na2CdSn", "space_group": "P6_3/mmc (194)", "method": "Plane-wave PAW DFT in our DFT code, on a perfect, fully ordered crystal, which may really be disordered, or stable only at another pressure or temperature. The main method, r²SCAN, relaxed it at 0 K within its space group, and searched its primitive cell for a lower electronic or magnetic state. Its Fermi surface is in r²SCAN, PBEsol, LAK (the meta-GGA of Lebeda, Aschebrock and Kümmel), HSE06 and r²SCAN with spin–orbit coupling, all from that structure and any moments, with no further search. Spin–orbit coupling is left out unless it's named. The interpolated bands were cut into sheets at a row of energies, for a thermal mean at 295 K, and Chambers's formula was summed over the electrons' semiclassical orbits on them, without magnetic breakdown. Except in any section on phonons, the scattering isn't calculated. Every state is assumed to have either the same mean free path λ or the same relaxation time, whose size then cancels from the weak-field Hall coefficient.", "definitions": "The Hall tensor R is that of E = (R B) × J, and is negative for electrons. Its mean is a third of its trace. The Hall density is 1/|eR|, from that mean, and counts the carriers only for a single round pocket. ρλ is the resistivity times an equal path, and its mean is that of the mean conductivity. The Hall mobility is the size of the mean R over the mean resistivity, so in an anisotropic metal it mixes directions. It's left out where the anisotropy is extreme, or puts it above the mobility for every choice of axes. The ballistic conductance is per area of the named plane. x lies along a, y in the plane of a and b, and z at right angles to both.", "tests": "Our tests, as shares of a Hall tensor's largest component (or of 0.5e-10 m³/C, if that is more), for assumed scattering: in the main method, finer meshes and sheets moved about 4,000 metals' tensors at 0 K by a median 0.3%, about one in 100 by over 10%, and the worst by 56%. Our own sum over the triangles stands in for the orbits where the usual sheets failed, where ρλ differs over tenfold between directions, or where the tensors at 0 and 295 K lie very far apart. In PBEsol, VASP with BoltzTraP2 repeated 131 cells of up to 8 atoms within a median 2.5% for equal paths and 5% for equal times, though a tenth were over about 20% off, and the worst 73%. The finer settings moved the mean transverse magnetoresistance at 100 T nm by a median 0.3% of itself and up to 20%, where it's over 0.001%. HSE06's k-mesh is twice as coarse as the others', and neither it nor the phonons' meshes were tested.", "lab_check": "Our Hall coefficients missed their lab check, which was fixed beforehand for equal paths. In 15 nonmagnetic compounds at room temperature, two of them silicides and none an aluminide, the main method's differed from the measured ones by a median 59%, with one sign wrong, and 5 of 14 elements' signs were wrong too. For equal times the compounds' differed by 57%, with no sign wrong. With the phonons' own scattering they differed by 39%, with no sign wrong, in the 14 that gave a value. Most of the measurements are of films or were read off figures, and three doubtful ones were left out. Other studies of three of our worst misses, which we looked for only afterwards, differ from those used by up to tenfold and lie nearer to ours, so these figures may overstate our errors up to twofold.", "doubts": ["Some of these results are doubtful; see the notes after them."], "with_the_phonons'_scattering": "Its phonons weren't calculated, so its stability is unchecked too.", "Hall_coefficient_at_295_K_for_assumed_scattering_1e-10_m3_C": {"r²SCAN": {"equal_mean_free_paths": {"field along a": -294.0, "field along c": 330.0, "mean": -86.2}, "equal_relaxation_times": {"field along a": -389.0, "field along c": 645.0, "mean": -44.2}}, "PBEsol": {"equal_mean_free_paths": {"field along a": -139.0, "field along c": 130.0, "mean": -49.3}, "equal_relaxation_times": {"field along a": -188.0, "field along c": 450.0, "mean": 24.3}}, "LAK": {"equal_mean_free_paths": {"field along a": -475.0, "field along c": 449.0, "mean": -167.0}, "equal_relaxation_times": {"field along a": -592.0, "field along c": 633.0, "mean": -184.0}}, "HSE06": {"equal_mean_free_paths": {"field along a": -693.0, "field along c": 528.0, "mean": -286.0}, "equal_relaxation_times": {"field along a": -894.0, "field along c": 678.0, "mean": -370.0}}, "r²SCAN with spin–orbit coupling": {"equal_mean_free_paths": {"field along a": -264.0, "field along c": 225.0, "mean": -101.0}, "equal_relaxation_times": {"field along a": -303.0, "field along c": 156.0, "mean": -150.0}}}, "its_mean_for_equal_paths": {"sign": "All 5 methods with a value have it negative, though they share that assumption.", "range_across_methods_1e-10_m3_C": 237.0, "as_percent_of_their_mean_size": 170.0, "equal_times_give_the_opposite_sign_in": ["PBEsol"]}, "from_that_mean": {"r²SCAN": {"sign": "as of electrons", "Hall_density_1e22_per_cm3": 0.0724, "Hall_density_per_atom": 0.0197, "Hall_mobility_for_each_nm_of_path_cm2_V_s": 3.38}, "LAK": {"sign": "as of electrons", "Hall_density_1e22_per_cm3": 0.0374, "Hall_density_per_atom": 0.0102, "Hall_mobility_for_each_nm_of_path_cm2_V_s": 4.7}, "HSE06": {"sign": "as of electrons", "Hall_density_1e22_per_cm3": 0.0218, "Hall_density_per_atom": 0.00594, "Hall_mobility_for_each_nm_of_path_cm2_V_s": 6.09}, "r²SCAN with spin–orbit coupling": {"sign": "as of electrons", "Hall_density_1e22_per_cm3": 0.0617, "Hall_density_per_atom": 0.0168, "Hall_mobility_for_each_nm_of_path_cm2_V_s": 4.47}}, "by_band_in_r²SCAN_for_equal_paths": {"about": "The bands near the Fermi level, upwards in energy, but for those with next to no part. Two that a screw axis sticks together on a face of the zone count as one.", "bands": [{"percent_of_the_conductivity": 7.9, "part_of_the_mean_Hall_coefficient_1e-10_m3_C": 63.0}, {"percent_of_the_conductivity": 49.1, "part_of_the_mean_Hall_coefficient_1e-10_m3_C": 107.0}, {"percent_of_the_conductivity": 43.1, "part_of_the_mean_Hall_coefficient_1e-10_m3_C": -256.0}]}, "magnetoresistance": {"about": "The rise of the resistivity in a field, in % and to no finer than 0.001, for equal paths. It depends only on the field times the path. A mean is over fields and currents along x, y and z. These values have no lab check.", "transverse_mean": {"r²SCAN": {"100 T nm": 7.1, "1000 T nm": 190.0}, "PBEsol": {"100 T nm": 4.9, "1000 T nm": 120.0}, "LAK": {"100 T nm": 8.3, "1000 T nm": 230.0}, "HSE06": {"100 T nm": 8.8, "1000 T nm": 260.0}, "r²SCAN with spin–orbit coupling": {"100 T nm": 3.1, "1000 T nm": 180.0}}, "longitudinal_mean": {"r²SCAN": {"100 T nm": 0.24, "1000 T nm": 3.6}, "PBEsol": {"100 T nm": 0.22, "1000 T nm": 3.3}, "LAK": {"100 T nm": 0.28, "1000 T nm": 4.0}, "HSE06": {"100 T nm": 0.33, "1000 T nm": 4.3}, "r²SCAN with spin–orbit coupling": {"100 T nm": 0.056, "1000 T nm": 0.79}}, "in_r²SCAN_at_100_T_nm": {"field along x": {"current along x": 0.22, "current along y": 0.61, "current along z": 1.4}, "field along y": {"current along x": 0.61, "current along y": 0.23, "current along z": 1.4}, "field along z": {"current along x": 19.0, "current along y": 19.0, "current along z": 0.28}}}, "Fermi_surface": {"r²SCAN": {"rho_lambda_1e-16_ohm_m2": {"along a": 190.0, "along c": 811.0, "mean": 255.0}, "mean_speed_1e5_m_s": 3.84, "ballistic_conductance_1e15_S_m2": {"(0001)": 0.0123, "(10-10)": 0.0351, "(11-20)": 0.035, "(10-11)": 0.0329}}, "PBEsol": {"rho_lambda_1e-16_ohm_m2": {"along a": 113.0, "along c": 489.0, "mean": 151.0}, "mean_speed_1e5_m_s": 4.31, "ballistic_conductance_1e15_S_m2": {"(0001)": 0.0208, "(10-10)": 0.0593, "(11-20)": 0.0588, "(10-11)": 0.0555}}, "LAK": {"rho_lambda_1e-16_ohm_m2": {"along a": 265.0, "along c": 1090.0, "mean": 355.0}, "mean_speed_1e5_m_s": 3.49, "ballistic_conductance_1e15_S_m2": {"(0001)": 0.00897, "(10-10)": 0.0251, "(11-20)": 0.0251, "(10-11)": 0.0236}}, "HSE06": {"rho_lambda_1e-16_ohm_m2": {"along a": 353.0, "along c": 1410.0, "mean": 470.0}, "mean_speed_1e5_m_s": 3.5, "ballistic_conductance_1e15_S_m2": {"(0001)": 0.00704, "(10-10)": 0.0189, "(11-20)": 0.0189, "(10-11)": 0.0178}}, "r²SCAN with spin–orbit coupling": {"rho_lambda_1e-16_ohm_m2": {"along a": 168.0, "along c": 721.0, "mean": 226.0}, "mean_speed_1e5_m_s": 4.21, "ballistic_conductance_1e15_S_m2": {"(0001)": 0.0136, "(10-10)": 0.0393, "(11-20)": 0.0395, "(10-11)": 0.0369}}}, "at_0_K": {"Hall_coefficient_1e-10_m3_C": {"r²SCAN": {"equal_mean_free_paths": {"field along a": -268.0, "field along c": 473.0, "mean": -21.1}, "equal_relaxation_times": {"field along a": -472.0, "field along c": 71.9, "mean": -290.0}}, "PBEsol": {"equal_mean_free_paths": {"field along a": -135.0, "field along c": 162.0, "mean": -36.3}, "equal_relaxation_times": {"field along a": -198.0, "field along c": 668.0, "mean": 91.2}}, "LAK": {"equal_mean_free_paths": {"field along a": -429.0, "field along c": 715.0, "mean": -47.6}, "equal_relaxation_times": {"field along a": -845.0, "field along c": 84.2, "mean": -535.0}}, "HSE06": {"equal_mean_free_paths": {"field along a": -560.0, "field along c": 907.0, "mean": -71.4}, "equal_relaxation_times": {"field along a": -1390.0, "field along c": 377.0, "mean": -802.0}}, "r²SCAN with spin–orbit coupling": {"equal_mean_free_paths": {"field along a": -276.0, "field along c": 233.0, "mean": -107.0}, "equal_relaxation_times": {"field along a": -330.0, "field along c": 104.0, "mean": -185.0}}}, "largest_change_of_a_component_with_finer_meshes_and_sheets_in_r²SCAN": {"equal_mean_free_paths": {"1e-10_m3_C": 1.4, "percent_of_the_largest_component": 0.3}, "equal_relaxation_times": {"1e-10_m3_C": 2.3, "percent_of_the_largest_component": 0.5}}}, "second_code": {"method": "VASP 6.6.1's PBEsol bands on the same structure, interpolated by BoltzTraP2 and summed at 295 K by our own code. That interpolation converges slowly where bands cross, so its values on a coarser mesh are given too.", "Hall_coefficient_1e-10_m3_C_from_1690_distinct_k_points": {"equal_mean_free_paths": {"field along a": -136.0, "field along c": 125.0, "mean": -49.3}, "equal_relaxation_times": {"field along a": -187.0, "field along c": 314.0, "mean": -20.1}}, "Hall_coefficient_1e-10_m3_C_from_768_distinct_k_points": {"equal_mean_free_paths": {"field along a": -136.0, "field along c": 126.0, "mean": -48.3}, "equal_relaxation_times": {"field along a": -188.0, "field along c": 256.0, "mean": -40.3}}, "largest_difference_from_dft's_PBEsol_as_percent_of_its_largest_component": {"equal_mean_free_paths": 3.5, "equal_relaxation_times": 30.0}}, "copper_calculated_likewise": {"Hall_coefficient_at_295_K_1e-10_m3_C": {"with_the_phonons'_scattering": {"r²SCAN": -0.399, "PBEsol": -0.389, "RPBE": -0.477}, "equal_mean_free_paths": {"r²SCAN": -0.357, "PBEsol": -0.358, "LAK": -0.35, "HSE06": -0.375}, "equal_relaxation_times": {"r²SCAN": -0.452, "PBEsol": -0.453, "LAK": -0.444, "HSE06": -0.472}}, "transverse_magnetoresistance_at_100_T_nm_percent": {"r²SCAN": 0.027, "PBEsol": 0.027, "LAK": 0.027, "HSE06": 0.028}}, "structure_in_r²SCAN": {"conventional_cell": {"lengths_A": [4.9996, 4.9996, 10.0627], "angles_deg": [90.0, 90.0, 120.0]}, "primitive_vectors_A": [[4.9996, 0.0, 0.0], [-2.4998, 4.3298, 0.0], [0.0, 0.0, 10.0627]], "fractional_sites": [["Na", 0.3333, 0.6667, 0.5828], ["Na", 0.6667, 0.3333, 0.0828], ["Na", 0.6667, 0.3333, 0.4172], ["Na", 0.3333, 0.6667, 0.9172], ["Cd", 0.0, 0.0, 0.25], ["Cd", 0.0, 0.0, 0.75], ["Sn", 0.3333, 0.6667, 0.25], ["Sn", 0.6667, 0.3333, 0.75]]}, "notes_on_the_results": {"doubts": ["In r²SCAN, PBEsol, LAK, HSE06 and r²SCAN with spin–orbit coupling its Fermi surface is small, so a slight shift of its bands or slight doping could change these values greatly.", "In r²SCAN its bands' parts of the mean Hall coefficient for equal paths nearly cancel, so unequal scattering could change even its sign.", "In r²SCAN its ρλ differs 4.3-fold between directions, so a polycrystal's Hall coefficient can lie far from this mean."]}, "run_times": ["r²SCAN relaxation of the crystal, with a search for lower electronic states, in our DFT code (8 atoms): 37 s on 32 vCPUs (AMD EPYC).", "r²SCAN Fermi sheets at 295 K, with their orbits in a magnetic field, in our DFT code (8 atoms): 301 s on 16 vCPUs (AMD EPYC 9755).", "r²SCAN Fermi sheets at 0 K, with their orbits in a magnetic field, in our DFT code, 2 runs (8 atoms): 40 to 51 s each on 16 vCPUs (AMD EPYC, Intel Xeon).", "PBEsol Fermi sheets at 295 K, with their orbits in a magnetic field, in our DFT code (8 atoms): 745 s on 16 vCPUs (Intel Xeon).", "PBEsol Fermi sheets at 0 K, with their orbits in a magnetic field, in our DFT code (8 atoms): 64 s on 16 vCPUs (Intel Xeon).", "LAK Fermi sheets at 295 K, with their orbits in a magnetic field, in our DFT code (8 atoms): 173 s on 16 vCPUs (Intel Xeon).", "LAK Fermi sheets at 0 K, with their orbits in a magnetic field, in our DFT code (8 atoms): 68 s on 16 vCPUs (Intel Xeon).", "HSE06 Fermi sheets at 295 K, with their orbits in a magnetic field, in our DFT code (8 atoms): 289 s on 16 vCPUs (Intel Xeon).", "HSE06 Fermi sheets at 0 K, with their orbits in a magnetic field, in our DFT code (8 atoms): 60 s on 16 vCPUs (Intel Xeon).", "r²SCAN with spin–orbit coupling Fermi sheets at 295 K, with their orbits in a magnetic field, in our DFT code (8 atoms): 132 s on 16 vCPUs (Intel Xeon).", "r²SCAN with spin–orbit coupling Fermi sheets at 0 K, with their orbits in a magnetic field, in our DFT code (8 atoms): 26 s on 16 vCPUs (AMD EPYC)."]}